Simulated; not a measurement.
{"formula": "NaSrCrH6", "space_group": "F-43m", "property": "altermagnetism and spin splitting", "method": {"name": "r²SCAN", "program": "dft", "known_error": "Its classing of a given order agreed with a second analysis for all 137 antiferromagnets in our tests, so it is as sure as the calculated order and structure."}, "notes": ["The remaining notes are on the crystal's structure and ground state.", "r²SCAN can choose the wrong magnetic order, or give one to a crystal that really has none."], "caution": "The crystal's structure or ground state is in some doubt; see the notes after the results.", "structure": {"cell": {"a": 7.493}, "sites": [["Na", "4a", 0, 0, 0], ["Sr", "4b", 0.5, 0.5, 0.5], ["Cr", "4c", 0.25, 0.25, 0.25], ["H", "24g", 0.0214, 0.25, 0.25]], "relaxed_in": "r²SCAN", "starting_structure": "a calculated one, made by putting other elements into a structure from the Materials Project or the Crystallography Open Database and relaxing it with the learned potential PET-OMat"}, "values": {"is_altermagnet": false, "largest_spin_moment_within_a_sphere_μB": 2.04}, "ground_state": {"method": "r²SCAN", "program": "dft", "energy_above_hull_meV_per_atom": 0, "magnetic_order": "antiferromagnetic"}, "notes_on_the_results": {"notes": ["In the calculated order, spins are opposed in 2/3 of the Cr–Cr pairs at 5.30 Å and in none at 7.49 Å. The real crystal's pattern can be another.", "It isn't an altermagnet, since a translation takes one spin's atoms to the other's, which makes the two spins' bands the same at every k-point. None of the orders that were searched is one.", "The remaining notes are on the crystal's structure and ground state.", "Without a U, the gap in r²SCAN of a compound with moments on an open d shell can be several times too narrow."]}}